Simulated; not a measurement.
{"formula": "KEuFeH6", "space_group": "F-43m", "property": "magnetic ground state among collinear orders", "method": {"name": "r²SCAN", "program": "dft", "known_error": "On insulators without a U in our tests, it told rightly whether a magnet has a net moment or is an antiferromagnet in 124 of 135, missed measured ordered moments by 0.4 μB on average, and gave an order to 9 of 22 that really have none. Its competing phases and elements may have used any of our builds. Put on one zero, their energies agreed within 0.13 meV per atom in nine of ten, but about one magnetic run in fifty ended in another state."}, "notes": ["The moments are spins alone, and a site's is that within a sphere whose radius is about 0.4 of its atom's shortest bond.", "r²SCAN can make the volume of a compound of divalent Eu 5% too small.", "r²SCAN puts europium's filled 4f states too high, so the real gap may be much wider than r²SCAN's.", "r²SCAN puts the magnetic metals Cr, Fe and Co too low in energy beside many of their compounds, so this crystal's energy above the hull may be too high."], "caution": "Some of these results are doubtful; see the notes after them.", "values": {"magnetic_order": "ferrimagnetic", "kind_of_order_is_decided_in_this_method": true, "net_moment_μB_per_formula_unit": 6.0, "magnetisation_T": 0.67, "site_moments_μB": {"Eu": 6.69, "Fe": -0.74}, "list_of_orders_from_another_structure_or_filling": [{"order": "spins opposed in half of the Fe–Fe pairs at 5.25 Å, half of the Eu–Eu pairs at 5.25 Å and 3/4 of the Eu–Fe pairs at 3.21 Å", "energy_meV_per_magnetic_atom": -155}, {"order": "spins opposed in 2/3 of the Fe–Fe pairs at 5.25 Å, 2/3 of the Eu–Eu pairs at 5.25 Å and half of the Eu–Fe pairs at 3.21 Å", "energy_meV_per_magnetic_atom": -140}, {"order": "spins opposed in none of the Fe–Fe pairs at 5.25 Å, 2/3 of the Eu–Eu pairs at 5.25 Å and half of the Eu–Fe pairs at 3.21 Å", "energy_meV_per_magnetic_atom": -137}, {"order": "the ground state's order (spins opposed in none of the Fe–Fe pairs at 5.25 Å, none of the Eu–Eu pairs at 5.25 Å and all of the Eu–Fe pairs at 3.21 Å)", "energy_meV_per_magnetic_atom": -70}, {"order": "parallel spins", "energy_meV_per_magnetic_atom": 0}]}, "structure": {"cell": {"a": 7.462}, "sites": [["K", "4a", 0, 0, 0], ["Eu", "4b", 0.5, 0.5, 0.5], ["Fe", "4c", 0.25, 0.25, 0.25], ["H", "24g", 0.0361, 0.25, 0.25]], "relaxed_in": "r²SCAN", "starting_structure": "a calculated one, made by putting other elements into a structure from the Materials Project or the Crystallography Open Database and relaxing it with the learned potential PET-OMat"}, "ground_state": {"method": "r²SCAN", "program": "dft", "energy_above_hull_meV_per_atom": 23}, "notes_on_the_results": {"notes": ["By their coarse meshes of k-points, the list's energies can be several meV off.", "Spins are opposed in all of the Eu–Fe pairs at 3.23 Å.", "This is the lowest state found from 11 collinear starts. The list's distances and energies, per Eu or Fe atom, are from rougher runs with fewer k-points, on the structure to which parallel spins first relaxed. With the two compared states relaxed and with the full k-points, this state lies 52 meV per Eu or Fe atom below parallel spins. The order that is lowest in the list ends 8.7 meV per Eu or Fe atom above this one. The list leaves out further states, from −47 up.", "Parallel spins gain 125 meV per Eu or Fe atom by a distortion that changes the crystal's symmetry, to which an opposed order led, and the comparison allows for that.", "A distortion to a lower symmetry shifts atoms by up to 0.05 Å, which is averaged out in the structure that is given. Before that averaging, Eu has 12 H (3 at 2.63, 6 at 2.65 and 3 at 2.68 Å).", "The list is from before parallel spins gained 125 meV per Eu or Fe atom, so its differences hold much of that gain, and aren't couplings of the spins."]}}